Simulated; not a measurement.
{"formula": "Cs2DyErSe4", "space_group": "P-3m1", "property": "band gap", "method": {"name": "HSE06, without phonons or spin–orbit coupling", "program": "our DFT code", "known_error": "In our tests on six semiconductors with 4f electrons in the core, HSE06's gap was narrower than the measured one, mostly an edge of absorption, by 0.35 eV on average and by up to 0.6."}, "notes": ["Real 4f levels can lie within the gap, and absorb light below it.", "The remaining notes are on the crystal's structure and ground state.", "Dy and Er are calculated as trivalent, with their 4f electrons held in the core, so those moments and levels are left out. Their PAW files are pslibrary's, regenerated with an added f projector that was set by agreement with VASP."], "values": {"band_gap_eV": 2.63, "gap_type": "indirect", "valence_top_at": "Γ", "conduction_bottom_at": "M", "least_direct_gap_eV": 3.43, "least_direct_gap_at": "M"}, "structure": {"cell": {"a": 4.182, "c": 16.585}, "sites": [["Cs", "2d", "1/3", "2/3", 0.2508], ["Dy", "1a", 0, 0, 0], ["Er", "1b", 0, 0, 0.5], ["Se", "2d", "1/3", "2/3", 0.5922], ["Se", "2d", "1/3", "2/3", 0.906]], "relaxed_in": "r²SCAN+rVV10", "starting_structure": "a calculated one from the Open Quantum Materials Database"}, "ground_state": {"method": "r²SCAN+rVV10", "program": "our DFT code", "energy_above_hull_meV_per_atom": 0, "band_gap_eV": 2.16, "magnetic_order_without_4f_moments": "none"}, "run_times": {"this_property": ["Our DFT code, HSE06 single point with band energies (8 atoms, 36 k-points, bands at 2 k-points): 73 s on 16 vCPUs (Intel Xeon)."]}}